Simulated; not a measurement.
{"title": "Selective deposition: H₂ [hydrogen] on what Mo(NMe₂)₄ [tetrakis(dimethylamido)molybdenum] leaves on AlN(0001), with NH₂ on three in four of the top Al atoms and NH₃ on the rest", "notation": "A star marks what is bound to the surface. NMe₂ is dimethylamido. Where an atom is called the face's, it may be the fragment's.", "series": [{"series": "Selective deposition: H₂ [hydrogen] on what Mo(NMe₂)₄ [tetrakis(dimethylamido)molybdenum] leaves on each surface", "what_changes": "the surface"}, {"series": "Selective deposition: H₂ [hydrogen] on what each precursor leaves on AlN(0001), with NH₂ on three in four of the top Al atoms and NH₃ on the rest", "what_changes": "the precursor"}, {"series": "Selective deposition: each co-reactant on what Mo(NMe₂)₄ [tetrakis(dimethylamido)molybdenum] leaves on AlN(0001), with NH₂ on three in four of the top Al atoms and NH₃ on the rest", "what_changes": "the co-reactant"}], "method": {"slab": "The slab was cut from the bulk crystal, with 4 bilayers, and H on three in four of the back's N atoms, which fills its bands. The lowest 2 bilayers and those H are held. The best arrangements from annealing with the learned potential PET-MAD-S were at most 0.01 eV lower in DFT. It carries the product of the fastest first reaction that was found, N–H* + Mo(NMe₂)₄ → N–Mo(NMe₂)₃* + HNMe₂. For this record DFT relaxed all but the 57 held atoms of the slab's 171 (Al₄₈MoC₆H₅₃N₆₃), in a periodic cell of 10.75 by 10.75 Å at 120° (1.00 nm²) that is 32.5 Å high.", "dft": "Plane-wave PAW DFT, with a cutoff of 510 eV (around which the plane waves fade out), the Γ point alone, Gaussian smearing of 0.01 eV and a dipole correction. Each gas is one molecule in a box, at the same cutoff. Structures were converged on r²SCAN+rVV10's own forces, to 0.03 eV/Å unless a doubt says otherwise, by our optimiser, in which a learned potential only chooses the next point. Each energy is then a single point with a search for lower electronic states, magnetic ones included. The values in HSE06-D3(BJ), optB88-vdW and rev-vdW-DF2 are such single points on r²SCAN+rVV10's structures, and not those methods' own minima or saddles. ωB97M-V was run only where r²SCAN+rVV10 gives the slab a gap of over 1.2 eV in all the states concerned.", "search_for_poses": "The bound state is the lowest unreacted one that the searches for reactions met, so only places near the reacting sites were tried.", "search_for_reactions": "The sorts of reaction were chosen by rule, from the molecule's groups and the face's sites. Each was searched with the potential PET-MAD (PET-MAD-S 1.6, learned from r²SCAN without spin), with D3(BJ) added, from many docked starts at a few sites of each kind, by climbing from half-made bonds and by driving them. A second search with a learned potential proposed further paths. DFT followed the likeliest paths of the likeliest sorts, going by their tops and by how firmly their products are held. A product is its own path's, and a lower one may lie at another site. A saddle has a negative curvature in DFT, and was followed down on both sides. No barrier was searched for between the gas, the bound state and a path's own start. A lower path, or another reaction altogether, may exist.", "warnings": "The optimiser's points go through the program's interface for dynamics, which can warn of a trajectory's energy whenever the search jumps to an unrelated structure. A real change of electronic state at a given structure shows against its single point, and is then listed as a doubt.", "states": "All of these are r²SCAN+rVV10's, unless a key names another method. An atom's number is its place in the cell, and a bonded neighbour is any atom within about 1.3 times the sum of the covalent radii, which at a saddle can be a mere contact. Energies count from the surface before the step, with any arriving gas far away. An imaginary wavenumber is from DFT's curvature along a direction that the optimiser's model gave, so its size is a lower limit. Atoms' moments are Hirshfeld's. A slab's gap and edges are those of the whole thin slab at its k-points, surface states and underside included, so they aren't the material's own. Where a molecule has no bound empty level, its LUMO is a state of its box. The dipole is the whole cell's, and is positive where its positive end is on top. Lists of vibrations hold the other atoms still, and so can give a smaller imaginary one. Positions are those of the molecule and the atoms that hold it, with the vacuum along +z."}, "known_errors": ["This method's transition states missed our check against measurements: r²SCAN+rVV10 put 18 of 19, mostly of small molecules on silicon and metals, lower against the gas than experiments do, and was off by 0.38 eV on average (76% of their mean size, or 3.7 decades in a rate at 250 °C), and rev-vdW-DF2 by 0.30 eV (59%). A second check judged r²SCAN+rVV10's mean errors by pass marks that we fixed beforehand. Its measurements are mostly of small molecules, and its desorptions mostly of weakly bound ones, near 200 K. The 55 free-energy barriers to desorption from metals were 22% off, mostly too high, which passes, but is no better than guessing one value for all (rev-vdW-DF2 was 30% off, mostly too low, and misses). Without Au and Ag r²SCAN+rVV10's error is 32%, which would miss. The 31 on bare oxides and graphite were 18% off, which passes (rev-vdW-DF2 was 29% off, and misses). The 20 prefactors of desorption were 1.5 decades off, mostly too high, which only just passes, but is no better than guessing one value for all. The 16 free-energy barriers to a first reaction on metals were 26% off, mostly too low, which misses (rev-vdW-DF2 was 26% off, mostly too low, and misses). The 14 free-energy barriers to a layer's decomposition on metals were 51% off, mostly too high, which misses, and is no better than guessing one value for all (rev-vdW-DF2 was 50% off, and misses). The worst was four times too high, in a perfect layer that left its fragments no free site, and 3 more layers gave no value. The 10 chances that a precursor reacts at a collision were 4.2 decades off, too high in 8, which misses, and is no better than guessing one value for all (rev-vdW-DF2 was 4.0 decades off, too high in 8, and misses). About half of those references are our estimates from the dose that saturates a face, whereas the calculation is for its best site. The 12 chances that H₂ or CH₄ reacts at a collision with a metal were 1.6 decades off, too high in 12, which passes (rev-vdW-DF2 was 1.0 decades off, too high in 10, and passes). The 43 full layers' densities were 27% off, which misses. On metals the outcome was right for 42 of 43 molecules that react on heating, and 18 of 27 that leave whole, which misses. Another 5 of its slowest cases hadn't ended. No rate was checked for a precursor of Mo, Ru or Hf, on a native oxide, or for any precursor on a layer.", "In r²SCAN+rVV10, 39 bound states moved by 0.02 eV on average (1% of the binding), and by 0.2 eV at most. The tops of 34 fastest reactions moved by 0.11 eV (11% of the barrier): four were lower by 0.1 to 0.5 eV, and three were higher, the worst by 0.8 and 1.2 eV. Once a slower reaction's top fell by 0.5 eV, which made it the fastest. Both searches share their potentials and their rules for sites, so they can miss the same path.", "Outside the rates, energies are electronic ones, extrapolated to no smearing, with no zero-point, thermal or entropy terms and no spin–orbit coupling. They hold for this slab and coverage, and the slab's size wasn't varied for this case.", "The face is one ideal slab, without steps, defects or impurities other than any that its description names, and it carries one such molecule in each cell.", "These are calculated steps on ideal slabs, and no forecast of whether or where a film grows, even where the methods agree. A rule that we built on such steps called 22 of 50 published cases of selective deposition rightly (44%), where always saying “no selectivity” gets 25."], "doubts": ["The fragment is taken as given. By r²SCAN+rVV10 at 250 °C and 10 Pa it forms at 10^-13.9 s⁻¹ for each site. That first reaction has doubts of its own.", "Some of these results are doubtful; see the notes after them."], "binding": {"reference": "The binding counts from another form of the surface, 0.07 eV below the prepared one in r²SCAN+rVV10, which was met in this search, so that the surface's own rearrangement isn't taken for binding. “The surface alone” below is that form, whose levels and dipole can differ from the prepared one's.", "value": {"quantity": "adsorption energy, which is negative where it binds. With its sign turned it's the barrier to desorption, if none lies in the way of adsorption", "eV": {"r²SCAN+rVV10": -0.09, "HSE06-D3(BJ)": -0.1, "optB88-vdW": -0.13, "rev-vdW-DF2": -0.1}, "agreement": "The slab's 4 methods with dispersion agree on the sign, and span 0.04 eV, about a value near zero."}, "held_by": "no bond or hydrogen bond, going by distances", "shortest_distances_Å": {"its H to the face's H": 2.57}, "states": {"the surface alone": {"bonded_neighbours_Å": {"N132": "H134 1.01, H133 1.02, Al93 1.86", "H134": "N132 1.01"}, "bader_charges_e": {"N132": -1.53, "H134": 0.33}, "moments_muB": {"cell": 2.0, "Mo144": 1.68}, "gap_eV": {"r²SCAN+rVV10": 0.62, "HSE06-D3(BJ)": 1.28}, "band_edges_from_the_vacuum_eV": {"r²SCAN+rVV10": {"highest_filled": -3.34, "lowest_empty": -2.72}, "HSE06-D3(BJ)": {"highest_filled": -4.1, "lowest_empty": -2.83}}, "dipole_e_Å": -1.06}, "the free molecule": {"bonded_neighbours_Å": {"H172": "H173 0.74", "H173": "H172 0.74"}, "bader_charges_e": {"H172": 0.0, "H173": 0.0}, "homo_lumo_gap_eV": {"r²SCAN+rVV10": 10.91, "HSE06-D3(BJ)": 11.49}}, "the bound molecule": {"bonded_neighbours_Å": {"N132": "H134 1.01, H133 1.02, Al93 1.86", "H134": "N132 1.01", "H172": "H173 0.74", "H173": "H172 0.74"}, "bader_charges_e": {"N132": -1.54, "H134": 0.33, "H172": 0.0, "H173": 0.0, "sum over the atoms from the gas": 0.0}, "moments_muB": {"cell": 2.0, "Mo144": 1.68}, "gap_eV": {"r²SCAN+rVV10": 0.62, "HSE06-D3(BJ)": 1.28}, "dipole_e_Å": -1.06}}, "vibrations": {"method": "r²SCAN+rVV10, harmonic, with imaginary wavenumbers written as negative", "moving_atoms": "H2", "zero_point_energy_less_the_reactants_eV": 0.04, "wavenumbers_per_cm": [4372, 256, 178, 173, 100, 73]}, "positions_Å": "Al93 -3.58 -0.01 15.08; N132 -3.57 -0.14 16.93; H133 -4.47 -0.52 17.22; H134 -3.48 0.73 17.45; H172 -5.04 0.97 19.89; H173 -4.70 0.34 19.68"}, "notes_on_the_binding": ["HSE06-D3(BJ)'s values are less sure, since the program warned of the surface alone and the bound molecule (dispersion reference change).", "optB88-vdW's values are less sure, since the program warned of the surface alone and the bound molecule (changed spin).", "rev-vdW-DF2's values are less sure, since the program warned of the surface alone and the bound molecule (changed spin)."], "reactions": [{"sort": "transfer of its hydrogen to the fragment's NMe₂", "equation": "Mo(NMe₂)₃* + H₂ → MoH(NMe₂)₂* + HNMe₂", "reacting_bonds": {"where_the_path's_search_began": "at the grafted Mo, with the molecule's hydrogen going straight to the NMe₂", "bonds_to_form": ["H173–N164", "Mo144–H172"], "bonds_to_break": ["H172–H173"], "bonds_free_to_break_or_stay": ["Mo144–N164"]}, "outcome": "One saddle was found on the path.", "reference": "Its energies count from another form of the surface, 0.07 eV below the prepared one in r²SCAN+rVV10.", "values": [{"quantity": "barrier, from the bound molecule to the highest saddle", "eV": {"r²SCAN+rVV10": 1.22, "HSE06-D3(BJ)": 1.2, "optB88-vdW": 1.31, "rev-vdW-DF2": 1.22}, "agreement": "The slab's 4 methods with dispersion span 0.11 eV, or 9% of r²SCAN+rVV10's value."}, {"quantity": "energy of the highest saddle, from the reactants apart", "eV": {"r²SCAN+rVV10": 1.13, "HSE06-D3(BJ)": 1.1, "optB88-vdW": 1.18, "rev-vdW-DF2": 1.12}, "agreement": "The slab's 4 methods with dispersion agree on the sign, and span 0.08 eV, or 7% of r²SCAN+rVV10's value."}, {"quantity": "energy of the path's last minimum, from the reactants apart. It lies near or above the products apart, and no barrier between the two is known", "eV": {"r²SCAN+rVV10": 0.55, "HSE06-D3(BJ)": 0.42, "optB88-vdW": 0.66, "rev-vdW-DF2": 0.63}, "agreement": "The slab's 4 methods with dispersion agree on the sign, and span 0.24 eV, or 44% of r²SCAN+rVV10's value."}, {"quantity": "reaction energy with the by-product in the gas, from the reactants apart", "eV": {"r²SCAN+rVV10": 0.07, "HSE06-D3(BJ)": -0.13, "optB88-vdW": 0.2, "rev-vdW-DF2": 0.09}, "agreement": "The slab's 4 methods with dispersion disagree on the sign, and span 0.33 eV, about a value near zero."}], "notes": ["The search met a form of the surface 0.07 eV below the one that it began from, and energies count from the lower. A state that doesn't share that form may be too high by about as much.", "HSE06-D3(BJ)'s values are less sure, since the program warned of the surface before the step, the adsorbed complex and the surface after the step (dispersion reference change).", "optB88-vdW's values are less sure, since the program warned of the surface before the step and the adsorbed complex (changed spin).", "rev-vdW-DF2's values are less sure, since the program warned of the surface before the step and the adsorbed complex (changed spin)."], "states": [{"state": "the path's start", "is": "a minimum", "energy_eV": -0.02, "lengths_Å": {"H173–N164": 2.79, "Mo144–H172": 3.86, "H172–H173": 0.75, "Mo144–N164": 2.1}}, {"state": "the saddle", "is": "a saddle", "energy_eV": 1.13, "lengths_Å": {"H173–N164": 1.47, "Mo144–H172": 1.88, "H172–H173": 0.91, "Mo144–N164": 2.3}, "angles_deg": {"H172–H173–N164": 160, "Mo144–N164–H173": 55, "H173–H172–Mo144": 77, "N164–Mo144–H172": 67}, "imaginary_wavenumber_per_cm": 670, "bonded_neighbours_Å": {"Mo144": "H172 1.88, H173 1.90, N155 2.09, N146 2.09, N106 2.19, N118 2.28, N115 2.28, N164 2.30", "N164": "C163 1.46, C165 1.46, Mo144 2.30", "H172": "H173 0.91, Mo144 1.88", "H173": "H172 0.91, Mo144 1.90"}, "bader_charges_e": {"Mo144": 2.01, "N164": -1.13, "H172": -0.2, "H173": 0.2}, "moments_muB": {"cell": 2.0, "Mo144": 1.6}, "gap_eV": {"r²SCAN+rVV10": 1.33, "HSE06-D3(BJ)": 1.98}, "dipole_e_Å": -1.03}, {"state": "the path's end", "is": "a minimum", "energy_eV": 0.55, "lengths_Å": {"H173–N164": 1.02, "Mo144–H172": 1.7, "H172–H173": 1.8, "Mo144–N164": 2.51}, "bonded_neighbours_Å": {"Mo144": "H172 1.70, N146 2.12, N155 2.15, N106 2.20, N118 2.27, N115 2.31, N164 2.51", "N164": "H173 1.02, C165 1.47, C163 1.47, Mo144 2.51", "H172": "Mo144 1.70", "H173": "N164 1.02"}, "bader_charges_e": {"Mo144": 1.87, "N164": -1.08, "H172": -0.3, "H173": 0.39}, "moments_muB": {"cell": 2.0, "Mo144": 1.73}, "gap_eV": {"r²SCAN+rVV10": 1.11, "HSE06-D3(BJ)": 1.75}, "dipole_e_Å": -0.95}, {"state": "the surface after the step", "is": "a minimum", "lengths_Å": {"Mo144–H172": 1.78}, "bonded_neighbours_Å": {"Mo144": "H172 1.78, N155 1.99, N146 1.99, N106 2.25, N115 2.27, N118 2.28", "H172": "Mo144 1.78"}, "bader_charges_e": {"Mo144": 1.94, "H172": -0.48}, "moments_muB": {"cell": 2.0, "Mo144": 1.73}, "gap_eV": {"r²SCAN+rVV10": 0.89, "HSE06-D3(BJ)": 1.45}, "band_edges_from_the_vacuum_eV": {"r²SCAN+rVV10": {"highest_filled": -3.74, "lowest_empty": -2.85}, "HSE06-D3(BJ)": {"highest_filled": -4.42, "lowest_empty": -2.96}}, "dipole_e_Å": -1.14}, {"state": "the leaving gas", "is": "a molecule of C₂H₇N", "lengths_Å": {"H173–N164": 1.01}, "bonded_neighbours_Å": {"N164": "H173 1.01, C165 1.45, C163 1.45", "H173": "N164 1.01"}, "bader_charges_e": {"N164": -1.03, "H173": 0.34}, "homo_lumo_gap_eV": {"r²SCAN+rVV10": 5.15, "HSE06-D3(BJ)": 5.61}}], "vibrations_at_its_top": {"method": "r²SCAN+rVV10, harmonic, with imaginary wavenumbers written as negative", "moving_atoms": "C2H9N", "zero_point_energy_less_the_reactants_eV": 0.15, "wavenumbers_per_cm": [3186, 3107, 3104, 2986, 2982, 2921, 2914, 2224, 1740, 1500, 1482, 1480, 1470, 1452, 1424, 1260, 1228, 1192, 1142, 1119, 1095, 1051, 931, 903, 854, 719, 499, 354, 273, 257, 218, 199, 151, 134, 94, -669]}, "positions_Å": {"the saddle": "Mo144 0.78 4.68 18.45; C163 3.61 5.77 19.84; N164 2.92 4.61 19.31; C165 3.52 3.40 19.86; H166 3.28 6.68 19.35; H167 4.69 5.67 19.67; H168 3.46 5.91 20.92; H169 3.16 2.51 19.36; H170 3.33 3.28 20.94; H171 4.61 3.44 19.73; H172 0.81 4.67 20.33; H173 1.69 4.65 20.11", "the surface after the step": "N106 -0.90 4.74 16.93; N115 1.77 3.20 16.91; N118 1.82 6.11 16.91; Mo144 0.83 4.67 18.37; N146 0.22 6.22 19.47; N155 0.18 3.14 19.46; H172 2.45 4.64 19.12"}}], "rates": {"about": "Rates are by transition-state theory, from each named method's energies on r²SCAN+rVV10's structures, with a value for each temperature. The spread is the range of the methods' logarithms. rev-vdW-DF2 and optB88-vdW are close kin, so their agreement shows little. Gases are ideal, with their translation, rigid rotation, symmetry number and spin. Calculated vibrations are r²SCAN+rVV10's harmonic ones, of the whole molecule and of the surface's light atoms that it engages. A small imaginary one counts as real, and any under 50 cm⁻¹ is raised to that. Every site is taken to cover 0.2 nm², to match the calculated one, to ignore its neighbours and to trap each molecule that strikes it while it's empty. Desorption follows from that by detailed balance. “At once” marks a constant over kT/h, about 10¹³ s⁻¹, where this theory fails and no spread is given. A reaction's rate is how fast an unreacted site is converted for good, if that were its only reaction. A product can fall back until its by-product leaves, or until a further step uses it up, which is assumed to take a second. Only the time that a site spends unreacted is counted, so a rate can exceed that step's. The rate includes the wait for a molecule, so it can't exceed the collisions, and methods that all reach that limit may still differ on the barrier. Tunnelling, other conformers and a weakly bound molecule's free gliding are left out, so the spread isn't the whole error. These are single steps on an ideal face, and not rates of growth.", "celsius": [150, 250, 350, 450], "gas_pressure_Pa": 10, "log10_collisions_with_a_site_per_second": [5.3, 5.2, 5.2, 5.1], "the_whole_molecule": {"vibrations": "calculated", "entropy_of_adsorption_J_per_mol_K_at_250_C_and_1_bar": -66, "desorption": {"log10_prefactor_per_second_at_250_C": 12.4, "arrhenius_activation_energy_eV_at_250_C": {"rev-vdW-DF2": 0.01, "optB88-vdW": 0.04, "HSE06-D3(BJ)": 0.01}, "log10_rate_constant_per_second": {"r²SCAN+rVV10": [12.4, 12.5, 12.4, 12.4], "rev-vdW-DF2": [12.3, 12.4, 12.4, 12.3], "optB88-vdW": [11.9, 12.0, 12.1, 12.1], "HSE06-D3(BJ)": [12.2, 12.3, 12.3, 12.3], "spread": [0.5, 0.5, 0.3, 0.3]}}, "log10_share_of_sites_taken_if_it_did_not_react": {"r²SCAN+rVV10": [-7.2, -7.2, -7.3, -7.3], "rev-vdW-DF2": [-7.1, -7.1, -7.2, -7.2], "optB88-vdW": [-6.7, -6.8, -6.9, -7.0], "HSE06-D3(BJ)": [-7.0, -7.1, -7.1, -7.1], "spread": [0.5, 0.4, 0.4, 0.3]}}, "reactions": [{"equation": "Mo(NMe₂)₃* + H₂ → MoH(NMe₂)₂* + HNMe₂", "vibrations": "calculated", "over_its_transition_state_from_the_bound_molecule": {"log10_prefactor_per_second_at_250_C": 9.9, "arrhenius_activation_energy_eV_at_250_C": {"r²SCAN+rVV10": 1.23, "rev-vdW-DF2": 1.23, "optB88-vdW": 1.32, "HSE06-D3(BJ)": 1.21}, "log10_rate_constant_per_second": {"r²SCAN+rVV10": [-4.8, -1.9, 0.0, 1.3], "rev-vdW-DF2": [-4.8, -1.9, 0.0, 1.3], "optB88-vdW": [-5.9, -2.8, -0.8, 0.7], "HSE06-D3(BJ)": [-4.6, -1.8, 0.1, 1.4], "spread": [1.3, 1.0, 0.9, 0.7]}}, "log10_reverse_rate_constant_per_second": {"r²SCAN+rVV10": [7.7, 8.6, 9.3, 9.8], "rev-vdW-DF2": [8.8, 9.5, 10.1, 10.5], "optB88-vdW": [8.4, 9.2, 9.8, 10.2], "HSE06-D3(BJ)": [6.6, 7.8, 8.6, 9.2], "spread": [2.2, 1.7, 1.5, 1.3]}, "log10_chance_that_a_colliding_molecule_reacts_before_it_leaves": {"r²SCAN+rVV10": [-17.2, -14.4, -12.5, -11.1], "rev-vdW-DF2": [-17.1, -14.3, -12.4, -11.0], "optB88-vdW": [-17.8, -14.9, -12.9, -11.4], "HSE06-D3(BJ)": [-16.8, -14.1, -12.2, -10.9], "spread": [1.0, 0.8, 0.7, 0.5]}, "log10_rate_per_site_per_second": {"r²SCAN+rVV10": [-12.0, -9.2, -7.3, -6.0], "rev-vdW-DF2": [-11.8, -9.1, -7.2, -5.9], "optB88-vdW": [-12.5, -9.6, -7.7, -6.3], "HSE06-D3(BJ)": [-11.5, -8.9, -7.0, -5.7], "spread": [1.0, 0.7, 0.7, 0.6]}}]}, "notes_on_the_results": {"doubts": ["The slab is undoped, so the field of the crystal's spontaneous polarisation isn't screened by carriers. Its lowest empty level lies at its back, which narrows its gap and can take an adsorbate's electron.", "D3's coefficients for Mo switch near these structures, by a step of about 0.15 eV for each such atom, so HSE06-D3(BJ)'s values are less sure."]}, "run_times": ["r²SCAN+rVV10 relaxation, with the learned potential PET-MAD choosing the steps, 15 runs (163 to 173 atoms): 126 to 1,041 s each on 16 vCPUs (AMD EPYC, Intel Xeon).", "r²SCAN+rVV10 single point, with a search for lower electronic states, 18 runs (163 to 173 atoms): 91 to 1,763 s each on 16 vCPUs (AMD EPYC, Intel Xeon).", "r²SCAN+rVV10 relaxation of a molecule in the DFT code, with the learned potential PET-MAD choosing the steps, 2 runs (2 to 10 atoms): 15 to 96 s each on 8 vCPUs (AMD EPYC, Intel Xeon).", "r²SCAN+rVV10 single point of a molecule in the DFT code, with a search for lower electronic states, 2 runs (2 to 10 atoms): 15 to 22 s each on 8 vCPUs (AMD EPYC).", "search for the step's paths with the learned potential PET-MAD and D3(BJ) (173 atoms): 2,963 s on 16 vCPUs (Intel Xeon).", "first guesses at the step's saddles with the learned potential PET-MAD and D3(BJ) (173 atoms): 555 s on 16 vCPUs (Intel Xeon).", "searches for saddles and their ends with a learned potential, and not DFT, 3 runs (173 atoms): 21 to 337 s each on one shared H100.", "turning groups about their bonds, with no energies: 4 s on 4 vCPUs (Intel Xeon).", "checks of the proposed structures with the learned potential PET-MAD and D3(BJ) (173 atoms): 587 s on 8 vCPUs (AMD EPYC).", "r²SCAN+rVV10 search for saddles and their ends in the DFT code, with the learned potential PET-MAD choosing the steps (173 atoms): 6,495 s on 32 vCPUs (Intel Xeon).", "anneals by molecular dynamics, and relaxations with a learned potential, and not DFT (163 atoms): 66 s on one shared H100.", "rev-vdW-DF2 single point of a molecule in the DFT code, with a search for lower electronic states, 2 runs (2 to 10 atoms): 9 to 17 s each on 8 vCPUs (AMD EPYC).", "optB88-vdW single point of a molecule in the DFT code, with a search for lower electronic states, 2 runs (2 to 10 atoms): 10 to 18 s each on 8 vCPUs (AMD EPYC).", "HSE06-D3(BJ) single point of a molecule in the DFT code, with a search for lower electronic states, 2 runs (2 to 10 atoms): 16 to 20 s each on 8 vCPUs (AMD EPYC, Intel Xeon).", "rev-vdW-DF2 single point, with a search for lower electronic states (171 atoms): 839 s on 16 vCPUs (Intel Xeon).", "optB88-vdW single point, with a search for lower electronic states (171 atoms): 556 s on 16 vCPUs (Intel Xeon).", "HSE06-D3(BJ) single point, with a search for lower electronic states (171 atoms): 1,097 s on 16 vCPUs (Intel Xeon).", "rev-vdW-DF2 single points on 4 structures in the DFT code, with a search for lower electronic states (173 atoms): 630 s on 16 vCPUs (AMD EPYC).", "optB88-vdW single points on 4 structures in the DFT code, with a search for lower electronic states (173 atoms): 2,308 s on 16 vCPUs (Intel Xeon).", "HSE06-D3(BJ) single points on 4 structures in the DFT code, with a search for lower electronic states (173 atoms): 1,100 s on 16 vCPUs (AMD EPYC).", "r²SCAN+rVV10 force constants by finite differences in the DFT code, 7 runs (163 to 173 atoms): 159 to 3,242 s each on 16 vCPUs (AMD EPYC, Intel Xeon).", "r²SCAN+rVV10 force constants by finite differences in the DFT code, 2 runs (2 to 10 atoms): 29 to 386 s each on 8 vCPUs (AMD EPYC, Intel Xeon)."]}